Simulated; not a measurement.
{"material": "amorphous SiO₂/largely crystalline HfO₂ with an oxide layer of 75% Tc and 25% B", "family": "dipole layers between amorphous silica and largely crystalline hafnia", "design": {"dopant": "B", "codopant": "Tc", "share": 75}, "added_cations_1e14_per_cm2": {"B": 1.81, "Tc": 5.44}, "method": "Learned potentials made this structure. NEP89 quenched the two films, and PET-MAD relaxed them, and then, with every mass set to 25 u, melted the middle of the stack at 5000 K, held it at 3200 K for 4.5 ps, cooled it to 1400 K in 9 ps and then to 100 K, and relaxed it. r²SCAN at 500 eV (PAW, Γ point, dipole correction) then relaxed it for up to 12 steps, towards 0.12 eV/Å. Atoms tagged 0 stayed where the potentials put them, and those tagged 2 moved as one body. The undoped stacks' and crystalline oxides' values were calculated beforehand in the DFT code, with the same PAW files. A threshold shift is the vacuum step of a blank, which is the same stack with a layer of HfO₂, less this stack's. In trials with Tc alone, no chain of bonds joined the silica to the hafnia in 8 of 11 cells. The shift of such a cell is that of two separate faces with the oxide between them, and not of a bonded gate stack.", "check_against_measurements": "This method missed its check: for six elements, differences between mean shifts were 0.32 V off, where 0.25 was allowed and predicting no change gives 0.44. That supports a large change's direction, and not its size. The other quantities are unchecked. No measured shift was compared for B. No measured shift was compared for Tc.", "limits": "There is no silicon channel, gate metal or fixed charge, and the layer was put at the interface by hand. The potentials have no explicit long-range electrostatics. PET-MAD's energies favour large dipoles more than r²SCAN's do, so it probably exaggerates differences between layers. The slab's free faces can set its gap. The melt's height is fixed by an assumed volume for each oxide, which the added thickness mostly repeats.", "note": "This is one small glass. Its step scatters from glass to glass by 0.6 to 1.2 V, depending on the layer, so only the mean of many is a prediction. A state's shares are as the DFT code divides it among the atoms, and another division would give other shares.", "zero_of_the_shifts": "The blank only adds HfO₂ to HfO₂, which should shift nothing, yet its vacuum step lies 0.26 ± 0.05 V from that of the stack with no layer, for an unknown cause. So the zero of these shifts is unsure by about that much, and those from the blank were mostly more negative than the measured ones.", "left_out_of_the_mean_because": "the gap was under 0.2 eV", "r2SCAN": {"vacuum_step_hafnia_less_silica_eV": -2.687, "slab_gap_eV": 0.01, "highest_filled_state_shares": {"O": 0.43, "Si": 0.02, "Hf": 0.01, "Tc": 0.55, "B": 0.0}, "lowest_empty_state_shares": {"O": 0.43, "Si": 0.01, "Hf": 0.01, "Tc": 0.54, "B": 0.0}, "threshold_shift_V": 1.259, "largest_force_left_eV_per_angstrom": 2.138, "dopants": {"B": {"effective_coordination_number": 2.93, "oxygen_bond_angstrom": 1.371, "share_of_its_oxygens_on_Si": 0.33, "share_of_its_oxygens_on_Hf": 0.67}, "Tc": {"effective_coordination_number": 3.88, "oxygen_bond_angstrom": 1.733, "share_of_its_oxygens_on_Si": 0.17, "share_of_its_oxygens_on_Hf": 0.33}}, "Si_O_Si_bridges": 44, "oxygens_on_one_Si": 9, "O_O_bonds": 1}, "structure_from_the_learned_potentials": {"cell_angstrom": [10.5, 10.5, 31.0], "elements": "O Si Si Si O O O Si O O O Si Si O Si O Si Si Si O Si O O Si O O O Si Si O O O O O Si O O Si O O Si O O O O Si O O Si O O O O Si O Si O O O Si Si O O Si O O O O O O O O O O O O O O O Hf O O O Hf O O O Hf O O Hf O Hf O O O O Hf O O O Hf O O Hf O O Hf Hf Hf O O O Hf O Hf O O O O O Hf Hf Hf Hf O O O Hf Hf O O Hf O O O Hf Hf Hf O Hf O O O O O O O Tc Tc Tc O O O O O O O Tc O O O O O Tc O O O B O O O Tc O B O", "tags": "00111100000110111001000110100110001110100111110011010100111110001101111012212111111212121221211121122221122121122121221212122111122212221121222111111111111111111111111111111111", "positions_angstrom": [[3.377, 3.662, 5.744], [4.443, 4.417, 6.728], [7.186, 6.476, 8.965], [3.329, 1.329, 11.884], [7.345, 6.675, 12.427], [3.6, 5.014, 13.131], [4.053, 10.207, 8.192], [3.452, 9.07, 7.19], [10.32, 10.194, 5.557], [0.429, 7.787, 6.84], [9.6, 4.135, 7.055], [3.991, 8.921, 12.087], [4.764, 10.421, 9.632], [0.727, 4.237, 5.1], [4.515, 3.841, 12.389], [4.064, 1.13, 10.428], [2.219, 6.306, 11.482], [1.226, 7.245, 8.189], [0.24, 4.218, 8.174], [2.226, 5.112, 12.642], [5.361, 7.169, 6.672], [0.87, 9.965, 8.012], [9.397, 2.346, 5.066], [10.01, 7.302, 10.517], [0.762, 1.231, 9.834], [4.699, 8.564, 6.285], [7.805, 1.761, 10.969], [9.644, 3.925, 5.468], [10.428, 0.563, 8.687], [2.95, 7.672, 12.028], [8.999, 10.488, 9.316], [4.219, 6.012, 6.605], [7.773, 5.666, 7.7], [6.551, 6.678, 5.68], [0.829, 2.652, 10.666], [4.51, 3.857, 10.785], [10.241, 3.601, 9.572], [0.819, 9.331, 6.512], [4.293, 2.301, 12.828], [2.749, 7.837, 8.027], [1.814, 3.294, 5.946], [8.565, 7.053, 9.724], [1.935, 2.045, 11.844], [3.226, 10.299, 12.47], [5.944, 4.511, 12.74], [5.504, 9.883, 14.536], [6.019, 4.172, 6.335], [0.948, 5.666, 8.285], [7.694, 0.382, 10.17], [6.33, 0.267, 9.319], [9.992, 1.498, 7.434], [0.582, 6.3, 11.26], [1.41, 1.772, 5.536], [3.414, 4.32, 9.698], [2.364, 9.515, 6.061], [7.235, 5.285, 6.19], [5.226, 8.823, 13.25], [2.069, 3.563, 10.006], [0.519, 7.963, 9.462], [8.611, 2.661, 12.089], [6.993, 5.21, 11.731], [4.112, 3.984, 8.252], [5.928, 7.349, 8.2], [10.37, 1.303, 5.852], [6.541, 5.624, 10.207], [10.174, 2.593, 11.871], [1.483, 3.366, 7.544], [7.418, 9.694, 11.332], [4.68, 9.101, 10.618], [8.244, 4.23, 11.795], [3.065, 5.89, 10.137], [8.346, 4.826, 5.074], [0.637, 3.146, 16.878], [3.313, 5.364, 24.116], [10.312, 0.113, 24.113], [8.482, 2.015, 22.216], [6.812, 7.891, 23.926], [1.699, 3.945, 21.931], [3.296, 2.594, 17.096], [3.313, 8.01, 21.745], [5.073, 6.77, 22.242], [6.02, 9.94, 18.812], [9.553, 8.232, 11.786], [10.313, 3.89, 25.502], [1.577, 6.721, 22.278], [8.561, 2.596, 25.873], [4.817, 4.05, 21.744], [1.562, 1.227, 24.396], [1.55, 1.407, 22.197], [5.062, 7.849, 25.881], [3.313, 3.888, 25.498], [5.85, 1.527, 17.414], [5.064, 1.226, 24.396], [8.634, 6.721, 22.243], [3.273, 6.387, 20.391], [3.35, 1.494, 20.262], [3.311, 2.637, 23.912], [7.305, 10.309, 17.245], [5.073, 1.456, 22.261], [1.566, 5.036, 25.932], [3.312, 0.11, 24.11], [8.563, 6.482, 24.413], [1.562, 2.596, 25.866], [8.176, 6.25, 15.573], [1.412, 5.464, 20.656], [8.563, 10.293, 25.93], [10.313, 5.366, 24.12], [6.921, 8.204, 21.907], [10.312, 9.146, 25.508], [1.69, 0.16, 20.481], [8.594, 5.942, 18.332], [5.063, 2.595, 25.868], [10.305, 2.641, 23.914], [8.604, 5.796, 20.377], [5.063, 5.035, 25.931], [10.261, 8.278, 21.76], [10.304, 7.893, 23.927], [8.56, 7.85, 25.888], [10.44, 9.607, 19.957], [6.811, 2.639, 23.913], [6.874, 7.011, 20.303], [8.562, 1.229, 24.398], [6.635, 2.794, 21.792], [5.065, 6.478, 24.409], [6.814, 3.888, 25.501], [3.088, 5.347, 17.053], [7.886, 1.009, 15.702], [2.141, 8.216, 14.798], [4.974, 0.147, 20.264], [3.313, 9.144, 25.505], [6.815, 5.364, 24.118], [1.564, 10.291, 25.926], [10.348, 2.664, 21.774], [5.062, 10.291, 25.927], [1.56, 7.85, 25.88], [8.564, 5.037, 25.934], [5.27, 5.657, 20.447], [3.338, 2.74, 21.846], [6.813, 9.144, 25.507], [9.98, 4.346, 20.756], [1.563, 6.479, 24.41], [6.814, 0.111, 24.113], [3.31, 7.889, 23.924], [5.235, 9.277, 21.724], [8.731, 0.316, 18.674], [7.123, 4.511, 20.864], [6.384, 0.594, 13.899], [5.727, 4.175, 16.734], [2.516, 9.579, 15.702], [1.843, 2.68, 17.931], [8.994, 6.894, 16.884], [1.899, 3.898, 19.255], [10.256, 1.368, 20.258], [1.236, 0.173, 15.668], [8.537, 9.297, 21.832], [2.799, 9.102, 17.298], [8.17, 2.133, 13.572], [8.516, 8.553, 17.143], [7.852, 8.421, 12.522], [1.512, 1.042, 18.46], [1.56, 9.227, 21.972], [8.247, 8.877, 14.054], [3.275, 9.4, 20.167], [7.772, 3.381, 18.313], [4.738, 5.659, 16.948], [0.142, 6.815, 16.6], [5.267, 6.492, 18.397], [10.431, 6.86, 20.272], [7.504, 1.261, 14.42], [6.218, 1.926, 19.985], [4.936, 4.034, 19.124], [6.205, 9.31, 15.855], [6.162, 2.972, 18.311], [4.976, 6.652, 15.631], [9.684, 0.243, 19.579], [4.023, 10.402, 15.04]]}, "structure_after_r2SCAN": {"cell_angstrom": [10.5, 10.5, 31.0], "elements": "O Si Si Si O O O Si O O O Si Si O Si O Si Si Si O Si O O Si O O O Si Si O O O O O Si O O Si O O Si O O O O Si O O Si O O O O Si O Si O O O Si Si O O Si O O O O O O O O O O O O O O O Hf O O O Hf O O O Hf O O Hf O Hf O O O O Hf O O O Hf O O Hf O O Hf Hf Hf O O O Hf O Hf O O O O O Hf Hf Hf Hf O O O Hf Hf O O Hf O O O Hf Hf Hf O Hf O O O O O O O Tc Tc Tc O O O O O O O Tc O O O O O Tc O O O B O O O Tc O B O", "tags": "00111100000110111001000110100110001110100111110011010100111110001101111012212111111212121221211121122221122121122121221212122111122212221121222111111111111111111111111111111111", "positions_angstrom": [[3.377, 3.662, 5.744], [4.443, 4.417, 6.728], [7.17, 6.474, 8.946], [3.327, 1.375, 11.862], [7.294, 6.783, 12.347], [3.644, 5.072, 13.09], [4.053, 10.207, 8.192], [3.452, 9.07, 7.19], [10.32, 10.194, 5.557], [0.429, 7.787, 6.84], [9.6, 4.135, 7.055], [3.958, 8.96, 12.046], [4.762, 10.456, 9.612], [0.727, 4.237, 5.1], [4.539, 3.862, 12.365], [4.064, 1.163, 10.415], [2.219, 6.323, 11.456], [1.226, 7.245, 8.189], [0.24, 4.218, 8.174], [2.26, 5.142, 12.637], [5.361, 7.169, 6.672], [0.87, 9.965, 8.012], [9.397, 2.346, 5.066], [10.016, 7.269, 10.482], [0.735, 1.237, 9.852], [4.699, 8.564, 6.285], [7.837, 1.839, 10.852], [9.644, 3.925, 5.468], [10.428, 0.563, 8.687], [2.926, 7.708, 11.974], [8.997, 10.47, 9.292], [4.219, 6.012, 6.605], [7.773, 5.666, 7.7], [6.551, 6.678, 5.68], [0.824, 2.671, 10.659], [4.51, 3.876, 10.768], [10.238, 3.609, 9.571], [0.819, 9.331, 6.512], [4.29, 2.334, 12.82], [2.749, 7.837, 8.027], [1.814, 3.294, 5.946], [8.576, 7.006, 9.718], [1.928, 2.073, 11.84], [3.211, 10.345, 12.465], [5.976, 4.526, 12.714], [5.492, 9.911, 14.459], [6.019, 4.172, 6.335], [0.948, 5.666, 8.285], [7.694, 0.431, 10.11], [6.32, 0.308, 9.286], [9.992, 1.498, 7.434], [0.574, 6.295, 11.272], [1.41, 1.772, 5.536], [3.407, 4.328, 9.685], [2.364, 9.515, 6.061], [7.235, 5.285, 6.19], [5.16, 8.854, 13.215], [2.063, 3.576, 9.997], [0.528, 7.966, 9.465], [8.601, 2.755, 11.982], [6.981, 5.278, 11.694], [4.112, 3.984, 8.252], [5.928, 7.349, 8.2], [10.37, 1.303, 5.852], [6.491, 5.652, 10.182], [10.171, 2.66, 11.869], [1.483, 3.366, 7.544], [7.407, 9.768, 11.3], [4.673, 9.145, 10.599], [8.264, 4.335, 11.715], [3.055, 5.9, 10.118], [8.346, 4.826, 5.074], [0.418, 3.558, 16.059], [3.587, 5.834, 23.332], [10.586, 0.583, 23.328], [8.788, 2.426, 21.483], [7.085, 8.361, 23.141], [2.04, 4.368, 20.998], [3.117, 3.196, 16.011], [3.598, 8.425, 20.967], [5.354, 7.193, 21.419], [6.665, 9.869, 18.97], [9.55, 8.29, 11.695], [10.587, 4.36, 24.717], [1.837, 7.15, 21.485], [8.835, 3.066, 25.089], [5.151, 4.46, 21.042], [1.836, 1.697, 23.611], [1.847, 1.842, 21.434], [5.335, 8.319, 25.097], [3.587, 4.358, 24.714], [5.72, 1.342, 17.308], [5.338, 1.696, 23.611], [8.883, 7.183, 21.475], [3.562, 6.778, 19.582], [3.606, 1.899, 19.529], [3.585, 3.107, 23.128], [7.414, 10.373, 17.027], [5.338, 1.872, 21.516], [1.84, 5.506, 25.148], [3.586, 0.58, 23.325], [8.836, 6.952, 23.628], [1.835, 3.066, 25.082], [8.396, 6.452, 14.974], [1.669, 5.932, 19.809], [8.836, 10.763, 25.145], [10.587, 5.836, 23.336], [7.116, 8.73, 20.942], [10.585, 9.616, 24.724], [1.99, 0.562, 19.686], [8.966, 5.97, 17.636], [5.336, 3.065, 25.083], [10.579, 3.111, 23.13], [8.868, 6.189, 19.691], [5.337, 5.505, 25.147], [10.523, 8.714, 20.987], [10.577, 8.363, 23.142], [8.834, 8.32, 25.103], [10.717, 10.018, 19.253], [7.085, 3.109, 23.129], [7.135, 7.309, 19.505], [8.836, 1.699, 23.614], [6.952, 3.21, 21.033], [5.338, 6.948, 23.625], [7.088, 4.358, 24.716], [3.351, 5.875, 16.216], [7.808, 1.125, 15.538], [1.849, 8.662, 14.337], [5.251, 0.565, 19.68], [3.586, 9.614, 24.72], [7.088, 5.834, 23.333], [1.837, 10.761, 25.142], [10.648, 3.078, 21.013], [5.335, 10.761, 25.143], [1.834, 8.32, 25.095], [8.838, 5.507, 25.149], [5.543, 5.987, 19.672], [3.634, 3.175, 21.063], [7.086, 9.614, 24.723], [10.254, 4.795, 20.123], [1.836, 6.949, 23.625], [7.087, 0.581, 23.328], [3.584, 8.359, 23.14], [5.346, 9.728, 21.221], [8.93, 0.651, 18.087], [7.411, 4.851, 20.038], [6.34, 0.614, 13.758], [5.644, 4.082, 15.953], [2.289, 9.964, 15.295], [1.76, 3.234, 16.986], [9.23, 7.062, 16.288], [1.899, 4.519, 18.231], [10.516, 1.778, 19.532], [1.354, 0.847, 14.866], [8.814, 9.724, 21.116], [1.987, 9.507, 16.934], [8.066, 2.237, 13.431], [8.69, 8.656, 16.782], [7.896, 8.505, 12.466], [1.682, 1.654, 17.707], [1.857, 9.665, 21.189], [8.407, 9.042, 13.944], [3.595, 9.807, 19.383], [7.771, 3.525, 17.442], [5.02, 5.76, 16.122], [0.357, 7.097, 15.923], [5.686, 6.545, 17.534], [10.663, 7.298, 19.474], [7.423, 1.349, 14.251], [6.575, 2.208, 19.361], [5.073, 4.219, 18.462], [6.26, 9.309, 15.733], [6.204, 3.07, 17.596], [5.509, 6.614, 14.784], [9.936, 0.634, 18.923], [4.063, 10.442, 15.086]]}, "run_times": ["melt and quench of 2 cells with the learned potential PET-MAD, 64 runs (176 atoms): 3,810 to 7,221 s each on 4 vCPUs (AMD EPYC).", "r²SCAN relaxation, 127 runs (176 atoms): 197 to 989 s each on 16 vCPUs (AMD EPYC, Intel Xeon).", "HSE06 single point, 3 runs (176 atoms): 1,290 to 1,454 s each on 16 vCPUs (AMD EPYC, Intel Xeon)."]}